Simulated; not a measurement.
{"formula": "Mg4Pd", "space_group": "I4_1/a", "property": "Bader charges", "method": {"name": "r²SCAN, with Bader's analysis of the density", "program": "our DFT code", "known_error": "In our tests on over 100 crystals, our DFT code's and VASP's mean charges of an element differed by 0.01 e in the median, and by about 0.3 e at most, in perchlorates, where our DFT code's match a calculation with all the electrons."}, "notes": ["A Bader charge is not an oxidation state: in a salt it's usually smaller, and in an alloy it also counts how the atoms share the space.", "Our own script averages the atoms' charges, and gives any maximum of the density on a bond between two like atoms of a non-metal or metalloid to those atoms.", "Electrons between the atoms, as in an electride, count as an atom's unless the density has a maximum there."], "caution": "Some of these results are doubtful; see the notes after them.", "values": {"mean_charges_e": {"Mg": null, "Pd": -3.79}, "mean_basin_volumes_Å3": {"Mg": 10.8, "Pd": 50.0}, "electrons_outside_the_atoms_per_formula_unit": null}, "structure": {"origin_choice": 2, "cell": {"a": 5.697, "c": 12.827}, "sites": [["Mg", "16f", 0.1412, 0.0085, 0.2955], ["Pd", "4a", 0, 0.25, 0.125]], "relaxed_in": "r²SCAN", "starting_structure": "a calculated one from the Alexandria database"}, "ground_state": {"method": "r²SCAN", "program": "our DFT code", "energy_above_hull_meV_per_atom": 74, "magnetic_order": "none"}, "notes_on_the_results": {"notes": ["The density has maxima away from the nuclei, whose 0.99 electrons per formula unit belong to no atom.", "Some are so faint that a small change of the density could remove them. Mg has +1.19 e with them and about +0.95 without, so its charge is not settled.", "The basins leave out 10% of the cell, where the density is under 0.001 electrons per bohr³ or belongs to no atom."]}, "run_times": {"this_property": ["Our DFT code, r²SCAN single point with Bader charges (10 atoms, 432 k-points): 35 s on 4 vCPUs (Intel Xeon)."]}}